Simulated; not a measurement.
{"formula": "AgGaAl", "space_group": "C2/m", "property": "plasma frequency and Fermi velocity", "method": {"name": "r²SCAN", "program": "The DFT code and BoltzTraP2 26.3.1", "known_error": "In our tests on 28 metals, its plasma frequencies missed the measured ones by 13% in the median and were mostly too high, most of all in the magnets Fe and FeSn, at 1.7 and 2.6 times the measured."}, "notes": ["BoltzTraP2 interpolated the bands from 3996 irreducible k-points. The sums over the Fermi surface are at 300 K, without spin–orbit coupling. The plasma frequency is Drude's, unscreened. All electrons are taken to have one mean free path λ, which isn't calculated. Correlations that make electrons heavier are left out."], "structure": {"cell": {"a": 10.589, "b": 2.956, "c": 7.254, "beta": 113.8}, "sites": [["Ag", "4i", 0.1276, 0, 0.3673], ["Ga", "4i", 0.1267, 0, 0.9949], ["Al", "4i", 0.3801, 0, 0.3185]], "relaxed_in": "r²SCAN", "starting_structure": "a calculated one from the Alexandria database"}, "values": {"plasma_frequency_eV": 6.86, "rms_fermi_velocity_1e5_m_per_s": 10.8, "resistivity_times_mean_free_path_1e-16_ohm_m2": 12.0, "lowest_plasma_frequency_eV": 5.91, "highest_plasma_frequency_eV": 7.53, "resistivity_times_mean_free_path_along_best_axis_1e-16_ohm_m2": 10.1, "resistivity_times_mean_free_path_along_worst_axis_1e-16_ohm_m2": 15.2}, "ground_state": {"method": "r²SCAN", "program": "dft", "energy_above_hull_meV_per_atom": 64, "magnetic_order": "none"}, "notes_on_the_results": {"notes": ["The plasma frequency is 7.53 eV normal to the bc plane, 7.04 along b and 5.91 along c, with a root mean square of 6.86. On their own k-mesh, these sums have 0.27 states per eV and atom at the Fermi level.", "The resistivity times λ is 10.1 × 10⁻¹⁶ Ω m² at 8° from the normal to the bc plane, 11.7 along b and 15.2 at 8° from c, with a harmonic mean of 12.0."]}, "run_times": {"this_property": ["r²SCAN single point with band energies (6 atoms, 432 k-points, bands at 198 k-points): 13 s on 4 vCPUs (Intel Xeon).", "r²SCAN single point with band energies, 7 runs (6 atoms, 432 k-points): from 8 s (bands at 320 k-points) to 23 s (bands at 1,998 k-points) on 16 vCPUs (Intel Xeon), summing to 98 s.", "BoltzTraP2, band interpolation and Boltzmann transport, 3 runs (6 atoms, 4 bands): from 11 s (198 irreducible k-points) to 15 s (1,528 irreducible k-points) on 4 vCPUs (Intel Xeon), summing to 37 s.", "BoltzTraP2, band interpolation and Boltzmann transport (6 atoms, 4 bands, 3,996 irreducible k-points): 45 s on 32 vCPUs (Intel Xeon).", "Together these used 53 vCPU-minutes."]}}